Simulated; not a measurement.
{"step": "CH3CH2CH* → CH3CH2C* + H*", "face": "Al₃Sc(111)", "about": "Part of a network of reactions for the thermal atomic layer deposition of Al3Sc on itself. The slab was cut from the crystal at rev-vdW-DF2's lattice (a = 4.094 Å), and is 7.3 Å thick, with its lowest 50% of atoms held and Al and Sc outermost. In rev-vdW-DF2 it had the lowest surface energy of 9 endings of 5 low-index faces that aren't polar, each in its smallest cell, at chemical potentials midway between those of the film's equilibria with its two neighbouring solids. In rev-vdW-DF2's tests of this slab with Cl, CO and an adatom, a finer k-mesh than the energies' moved an energy of adsorption by up to 0.03 eV (2.3%), a wider cell (where the site was the same) by 0.04 eV (2.8%), and more held layers by 0.11 eV (7.6%), where the percentages are of those energies' mean size.", "method": "Plane-wave PAW DFT in our DFT code. rev-vdW-DF2 made the structures and vibrations, from starts that learned potentials proposed, and r²SCAN+rVV10, optB88-vdW and RPBE are single points on those structures. optB88-vdW is close kin to rev-vdW-DF2, so their agreement shows little, and RPBE has no dispersion, so it binds large fragments too weakly. A star marks what is adsorbed. Each fragment is alone in its cell on a clean face, where a film that grows is crowded and rough. Energies are electronic, with no zero-point energy unless they say so. The slab is Al48Sc16, with its lowest 32 atoms held, in a cell of 1.16 nm² by 25 Å, with a dipole correction. Its k-mesh is 2×2 shifted for structures and 3×3 shifted for energies, which are extrapolated from a Gaussian smearing of 0.2 eV. Each energy had a search for lower electronic states. rev-vdW-DF2's also tested for a magnet, and the other methods have spin only where it found one. Wavenumbers are with the slab held still, so by the reduced mass the stretch of a bond to one of its atoms is too low, by up to about half where that atom is much the lighter. Reactants and products are each at their lowest found, and apart, from runs that aren't among those timed here. Atoms count as bonded within 1.22 times the sum of their covalent radii plus 0.1 Å, and hollows of different stacking aren't told apart.", "search": "The learned potential PET-MAD began 18 scans and 40 guesses with the bonds half made, and refined the lowest, which it also tried at 24 other places. Another learned potential climbed from 32 copies of the lowest tops. DFT tried 4 of the lowest paths, and a lower one may exist. Moves between sites and conformers are taken to be faster than the step. One calculator jumped between all these structures, which is the likely cause of any warning on its trajectory's energy.", "known_errors": ["Against 15 barriers of small molecules on Ru, Rh, Ir and NiAl, derived from measurements (three are those of functionals that match molecular beams, one of them RPBE), the mean absolute error was 0.41 eV (46% of the mean size) in rev-vdW-DF2, 0.50 (55%) in r²SCAN+rVV10, 0.35 (39%) in optB88-vdW and 0.16 (18%) in RPBE. On average rev-vdW-DF2 put the 7 from the gas 0.56 eV (77%) too low, the 5 splittings on the surface 0.29 eV (31%) too low and the 3 recombinations 0.28 eV (22%) too high. In rev-vdW-DF2, 29 differences between them of over 0.2 eV (0.87 on average) were 58% off, and 86% had the right sign. So rev-vdW-DF2 missed our pass mark (0.2 eV and 25%, with differences under 50% off and 85% right in sign). RPBE met it. Trends between faces are barely tested. No measured case had a halogen, a precursor or a large ligand, or was on Mo or a silicide.", "A random 162 steps were searched again on PET-MAD alone, about three times as hard and from another seed. In rev-vdW-DF2 its top was over 0.1 eV lower (about 14% of a typical barrier) in 24, and that much higher in 11. Only 10 of the lower ones were converged saddles that lead to the products, and those were at most 0.5 eV lower.", "As a test of the program alone, VASP made r²SCAN+rVV10 single points on the same structures for 1099 steps of smaller fragments without spin. Its barriers differed from our DFT code's by a mean 0.004 eV (0.6% of their mean size), and by at most 0.03."], "outcome": "The top is a saddle that was converged on DFT's forces, with a negative curvature along its mode. DFT relaxations from its two sides gave the structures before and after it. Those could stop at 0.05 eV/Å, so either may be a shelf and no true minimum.", "top_above_the_reactants_eV": {"rev-vdW-DF2": 1.29, "r²SCAN+rVV10": 1.43, "optB88-vdW": 1.28, "RPBE": 1.29, "range": "0.15 eV, 11% of their mean size (0.15 eV without RPBE)"}, "reaction_energy_eV": {"rev-vdW-DF2": 0.55, "r²SCAN+rVV10": 0.64, "optB88-vdW": 0.49, "RPBE": 0.65, "range": "0.16 eV, 27% of their mean size (0.15 eV without RPBE)", "signs": "agree"}, "rates": {"about": "By transition-state theory, at kT/h over the highest in free energy of the top and the two sides, with no tunnelling, diffusion or count of equivalent paths. Where two fragments meet, a constant is per site, and is to be multiplied by both coverages. The adsorbate's atoms vibrate harmonically on a rigid slab, with imaginary modes and those under 50 cm⁻¹ raised to that, which understates the entropy of what is loosely bound.", "°C": [200, 300, 400], "forward": {"rev-vdW-DF2_zero_point_change_to_the_top_eV": -0.17, "rev-vdW-DF2_prefactor_over_the_top_at_300_°C_per_s": "2.4e+13", "log10_rate_constant_per_s": {"rev-vdW-DF2": [1.3, 3.5, 5.0], "r²SCAN+rVV10": [-0.2, 2.3, 4.0], "optB88-vdW": [1.4, 3.6, 5.1], "RPBE": [1.3, 3.5, 5.0], "range": [1.6, 1.3, 1.1], "range_without_RPBE": [1.6, 1.3, 1.1]}}, "backward": {"rev-vdW-DF2_zero_point_change_to_the_top_eV": -0.03, "rev-vdW-DF2_prefactor_over_the_top_at_300_°C_per_s": "3.0e+13", "log10_rate_constant_per_s": {"rev-vdW-DF2": [5.8, 7.2, 8.2], "r²SCAN+rVV10": [5.3, 6.8, 7.8], "optB88-vdW": [5.3, 6.8, 7.9], "RPBE": [6.9, 8.2, 9.0], "range": [1.6, 1.4, 1.2], "range_without_RPBE": [0.5, 0.4, 0.4]}}}, "in_rev-vdW-DF2": {"apart": {"CH3CH2CH*": "C to 2 Al and 1 Sc; C to 1 Sc; H to 1 Sc", "CH3CH2C*": "C to 2 Al and 1 Sc; C to 1 Sc; H to 1 Sc", "H*": "H to 2 Al and 1 Sc"}, "along_the_path": {"before": {"eV_against_the_top_on_the_structures_mesh": -1.1, "parting_C1–H2_Å": 1.13, "bonded": "C to 2 Al and 1 Sc; H to 1 Sc"}, "top": {"eV_against_the_top_on_the_structures_mesh": 0.0, "parting_C1–H2_Å": 1.71, "bonded": "C to 2 Al and 1 Sc; H to 1 Al and 1 Sc"}, "after": {"eV_against_the_top_on_the_structures_mesh": -0.49, "parting_C1–H2_Å": 3.12, "bonded": "C to 2 Al and 1 Sc; H to 2 Al and 1 Sc"}}, "at_the_top": {"bonds_to_the_slab_Å": {"C1–Al(s)": [2.06, 2.15], "C1–Sc(s)": [2.13], "H2–Sc(s)": [1.94], "H2–Al(s)": [1.95]}, "own_bonds_Å": {"C1–C3": 1.51, "C3–H4": 1.11, "C3–H5": 1.11, "C3–C6": 1.53, "C6–H7": 1.1, "C6–H8": 1.1, "C6–H9": 1.1}, "bader_charge_e": -1.92, "bader_charges_e": {"C1": -1.49, "H2": -0.47, "C3": 0.06, "H4": -0.0, "H5": -0.01, "C6": 0.03, "H7": -0.01, "H8": -0.01, "H9": -0.02}, "work_function_eV": {"clean": 4.43, "with_it": 4.29}, "d_band_centre_of_the_bonded_atoms_when_clean_eV": 1.95, "largest_move_of_a_slab_atom_Å": 0.17, "wavenumbers_cm-1": "1008i 51 76 154 218 241 339 351 499 648 751 897 1030 1033 1055 1232 1274 1322 1350 1399 1436 1439 2873 2894 2922 2988 3004", "structure_Å": "C1 0.00 0.00 1.19; H2 0.40 1.66 1.10; C3 -0.41 -0.16 2.64; H4 -0.69 0.83 3.04; H5 -1.32 -0.79 2.73; C6 0.71 -0.75 3.51; H7 0.38 -0.84 4.56; H8 1.61 -0.12 3.47; H9 0.99 -1.75 3.15; Sc(s) 1.50 0.68 -0.17; Al(s) -1.49 0.64 -0.08; Al(s) 0.12 -1.83 0.05; Al(s) 0.18 3.25 -0.01"}}, "run_times": ["a search for a fragment's poses with the learned potential PET-MAD (73 atoms): 433 s on 16 vCPUs (AMD EPYC).", "a search for a step's saddles with the learned potential PET-MAD (73 atoms): 660 s on 16 vCPUs (AMD EPYC).", "rev-vdW-DF2 search for a saddle and its ends in our DFT code, with the learned potential PET-MAD choosing the steps, 2 runs (73 atoms): 373 to 610 s each on 16 vCPUs (AMD EPYC).", "rev-vdW-DF2 relaxation of a slab in our DFT code (64 atoms): 17 s on 16 vCPUs (AMD EPYC).", "rev-vdW-DF2 single point on a slab in our DFT code, with a search for lower electronic states, 3 runs (64 to 73 atoms): 14 to 213 s each on 16 vCPUs (AMD EPYC).", "r²SCAN+rVV10 single point on a slab in our DFT code, with a search for lower electronic states, 2 runs (64 to 73 atoms): 59 to 128 s each on 16 vCPUs (AMD EPYC).", "optB88-vdW single point on a slab in our DFT code, with a search for lower electronic states, 2 runs (64 to 73 atoms): 23 to 49 s each on 16 vCPUs (AMD EPYC).", "RPBE single point on a slab in our DFT code, with a search for lower electronic states, 2 runs (64 to 73 atoms): 12 to 40 s each on 16 vCPUs (AMD EPYC).", "searches for saddles and their ends with a learned potential, and not DFT (73 atoms): 16 s on one shared H100.", "rev-vdW-DF2 force constants of an adsorbate by finite differences in our DFT code, 2 runs (73 atoms): 281 to 296 s each on 16 vCPUs (AMD EPYC)."]}